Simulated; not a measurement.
{"formula": "CaMg2MnS4", "space_group": "I4/mmm", "property": "phonon spectrum", "method": {"name": "harmonic phonons by finite displacements in r²SCAN", "program": "The DFT code for the forces and phonopy 4.13 for the dynamical matrices, with our own scripts for the force constants, their interpolation and the sums", "known_error": "In our tests of r²SCAN on magnetic insulators, mostly with a U, the highest optical frequency at Γ, without any longitudinal shift, was typically 1% from the measured one and at worst 35% (17 crystals), and the entropy, which lacks the spins' part, up to 22% too low (4). Those tests had phonopy's usual interpolation, and not this one, which hasn't been tested against measurement. It's least sure for the softest sound waves, which it can make too stiff or too soft, and so for the displacements, above all in layers, chains or molecules."}, "notes": ["The force constants are from frozen waves at 5 distinct wavevectors, on a superlattice that is at least 10 Å across.", "Its magnetic state has less symmetry than its space group, as has any distortion that comes with it, which can split modes, and where it makes two kinds of one named point, the softer is listed.", "The LO–TO splitting is from Born charges and ε∞ found by perturbation theory with PBEsol+U, on the crystal as relaxed in PBEsol+U, with a U of 3.9 eV on Mn, so the longitudinal modes and the highest frequency are less sure than the rest.", "The optical frequencies at Γ are without the shift of the longitudinal modes.", "The sums over the modes are given whether or not the crystal survives to each temperature, and leave out anharmonicity, thermal expansion and the spins' part.", "An instability between the calculated wavevectors could be missed, as could a weak one to a uniform strain.", "The Debye temperature is that of a Debye spectrum with the same mean frequency, and can lie far from the usual one, which rests on the sound waves.", "Wavevectors q are in the reciprocal axes of the conventional cell.", "The remaining notes are on the crystal's structure and ground state.", "r²SCAN can choose the wrong magnetic order, or give one to a crystal that really has none."], "caution": "The crystal's structure or ground state is in some doubt; see the notes after the results.", "structure": {"cell": {"a": 5.374, "c": 10.542}, "sites": [["Ca", "2a", 0, 0, 0], ["Mg", "4d", 0, 0.5, 0.25], ["Mn", "2b", 0, 0, 0.5], ["S", "4c", 0, 0.5, 0], ["S", "4e", 0, 0, 0.2623]], "relaxed_in": "r²SCAN", "starting_structure": "a calculated one from the Alexandria database"}, "values": {"has_imaginary_modes": false, "highest_frequency_cm-1": 386, "optical_frequencies_at_gamma_cm-1": [86, 86, 134, 134, 156, 156, 162, 162, 172, 201, 202, 202, 211, 220, 222, 225, 225, 274, 310, 351, 351], "highest_longitudinal_frequency_at_gamma_cm-1": 386, "frequencies_at_zone_boundary_cm-1": {"q = (0, 0, 1)": [71, 71, 105, 105, 109, 111, 111, 132, 146, 146, 171, 171, 180, 180, 188, 214, 226, 232, 232, 275, 295, 332, 351, 351], "q = (1/2, 0, 1/2)": [82, 105, 107, 121, 130, 138, 157, 158, 162, 175, 178, 186, 189, 202, 216, 220, 220, 250, 268, 283, 283, 321, 333, 351], "q = (1/2, 1/2, 0)": [106, 119, 123, 129, 135, 135, 143, 152, 158, 159, 165, 187, 201, 232, 233, 260, 272, 275, 286, 293, 298, 305, 311, 339]}, "dispersion_cm-1": {"(ζ, 0, 0)": {"ζ = 0": [0, 0, 0, 86, 95, 134, 136, 156, 162, 162, 172, 199, 201, 202, 211, 220, 222, 225, 225, 273, 274, 310, 351, 386], "ζ = 1/4*": [54, 56, 89, 94, 123, 141, 156, 158, 162, 173, 175, 178, 192, 207, 218, 221, 227, 235, 249, 266, 283, 307, 350, 368], "ζ = 1/2*": [80, 95, 104, 113, 140, 148, 153, 156, 162, 165, 165, 183, 201, 210, 220, 224, 232, 245, 263, 283, 302, 306, 327, 351], "ζ = 3/4*": [79, 93, 105, 109, 122, 128, 143, 148, 156, 162, 163, 169, 186, 195, 203, 222, 229, 230, 239, 288, 297, 307, 351, 352], "ζ = 1": [71, 71, 105, 105, 109, 111, 111, 132, 146, 146, 171, 171, 180, 180, 188, 214, 226, 232, 232, 275, 295, 332, 351, 351]}, "(ζ, ζ, 0)": {"ζ = 0": [0, 0, 0, 86, 95, 134, 136, 156, 162, 162, 172, 199, 201, 202, 211, 220, 222, 225, 225, 273, 274, 310, 351, 386], "ζ = 1/8*": [42, 43, 69, 93, 108, 142, 153, 154, 160, 160, 174, 192, 198, 201, 215, 217, 225, 228, 242, 270, 281, 309, 346, 381], "ζ = 1/4*": [75, 80, 106, 107, 148, 149, 154, 159, 168, 168, 173, 185, 190, 193, 210, 229, 249, 257, 259, 269, 289, 305, 332, 369], "ζ = 3/8*": [98, 110, 116, 120, 143, 148, 153, 158, 160, 163, 169, 183, 191, 213, 232, 249, 267, 269, 274, 294, 295, 301, 315, 350], "ζ = 1/2": [106, 119, 123, 129, 135, 135, 143, 152, 158, 159, 165, 187, 201, 232, 233, 260, 272, 275, 286, 293, 298, 305, 311, 339]}, "(0, 0, ζ)": {"ζ = 0": [0, 0, 0, 86, 86, 134, 134, 156, 156, 162, 162, 172, 201, 202, 202, 211, 220, 225, 225, 274, 290, 351, 351, 373], "ζ = 1/4*": [30, 30, 57, 87, 88, 131, 131, 153, 153, 165, 165, 176, 194, 195, 198, 198, 226, 227, 227, 279, 286, 351, 351, 369], "ζ = 1/2*": [54, 54, 91, 92, 110, 124, 124, 150, 150, 155, 168, 168, 169, 191, 191, 210, 229, 230, 230, 275, 288, 351, 351, 358], "ζ = 3/4*": [68, 68, 99, 99, 116, 116, 122, 143, 147, 147, 160, 171, 171, 183, 183, 224, 227, 232, 232, 269, 293, 342, 351, 351], "ζ = 1": [71, 71, 105, 105, 109, 111, 111, 132, 146, 146, 171, 171, 180, 180, 188, 214, 226, 232, 232, 275, 295, 332, 351, 351]}}, "density_of_states": {"bin_width_cm-1": 20, "percent_of_modes": [0, 0, 1, 2, 5, 8, 7, 13, 11, 9, 8, 7, 4, 6, 7, 5, 2, 4, 1, 0]}, "mean_frequency_cm-1": 200, "mean_frequency_by_element_cm-1": {"Ca": 218, "Mg": 190, "Mn": 128, "S": 219}, "debye_temperature_of_the_mean_frequency_K": 384, "widest_gap_cm-1": 0, "zero_point_energy_meV_per_atom": 37.3, "vibrational_free_energy_meV_per_atom": {"50 K": 37, "100 K": 35, "200 K": 20, "298 K": -5, "600 K": -124, "1000 K": -341}, "vibrational_entropy_J_per_K_mol_atoms": {"50 K": 1.7, "100 K": 7.9, "200 K": 20.0, "298 K": 28.8, "600 K": 45.5, "1000 K": 58.0}, "isochoric_heat_capacity_J_per_K_mol_atoms": {"50 K": 4.7, "100 K": 13.5, "200 K": 20.8, "298 K": 22.9, "600 K": 24.4, "1000 K": 24.7}, "isochoric_specific_heat_at_298_K_J_per_g_K": 0.674, "mean_on_site_force_constant_N_per_m": {"Ca": 129, "Mg": 56, "Mn": 65, "S": 101}, "rms_displacement_along_one_axis_at_298_K_Å": {"Ca": 0.084, "Mg": 0.109, "Mn": 0.112, "S": 0.089}, "rms_displacement_along_one_axis_at_0_K_Å": {"Ca": 0.048, "Mg": 0.063, "Mn": 0.053, "S": 0.053}, "rms_displacement_by_axis_at_298_K_Å": {"Ca": {"c": 0.089, "perpendicular to c": 0.081}, "Mg": {"c": 0.1, "perpendicular to c": 0.113}, "Mn": {"c": 0.086, "perpendicular to c": 0.123}, "S": {"c": 0.085, "perpendicular to c": 0.091}}}, "ground_state": {"method": "r²SCAN", "program": "dft", "energy_above_hull_meV_per_atom": 61, "magnetic_order": "antiferromagnetic"}, "notes_on_the_results": {"notes": ["For the interpolation, each force constant, apart from the dipoles' part, which is summed by Ewald's method, is shared among its pair's periodic images, with weights that fall as the seventh power of their distance, and the shares are then adjusted to meet Born and Huang's conditions of rotational invariance and zero stress. That leaves the modes at the superlattice's own wavevectors as they were calculated.", "The zone's boundary is listed only where a wave doubles the cell. The softest mode there has 84% of its kinetic energy on Mn, and moves the atoms mostly perpendicular to c. Mn moves furthest.", "The spectrum has no gap wider than 6 cm⁻¹.", "The forces are those of its calculated antiferromagnetic order at 0 K.", "The dispersion's lines are in the reciprocal axes of the conventional cell, and run from Γ up to the wave that doubles the primitive cell. A point with * is interpolated, which is least sure for the lowest branches, and can make a real mode imaginary, or an imaginary one real. At ζ = 0 the longitudinal modes have their shift for that direction. The moments make some equivalent directions unlike. Each line is only one of those, and its indices don't say which.", "The remaining notes are on the crystal's structure and ground state.", "Without a U, the gap in r²SCAN of a compound with moments on an open d shell can be several times too narrow."]}, "run_times": {"this_property": ["r²SCAN single point (16 atoms, 64 k-points, spin-polarised): 37 s on 4 vCPUs (Intel Xeon).", "r²SCAN single point, 38 runs (spin-polarised): from 7 s (16 atoms, 64 k-points) to 57 s (32 atoms, 32 k-points) on 16 vCPUs, summing to 16 min.", "PBEsol+U single point, 2 runs (16 atoms, spin-polarised): 13 s (36 k-points) and 27 s (128 k-points) on 4 vCPUs (Intel Xeon).", "PBEsol+U relaxation (16 atoms, 36 k-points, spin-polarised, 5 steps): 8 s on 16 vCPUs (Intel Xeon).", "PBEsol+U single point with band energies, 4 runs (16 atoms, 128 k-points, spin-polarised): from 6 s (bands at 15 k-points) to 28 s (bands at 53 k-points) on 16 vCPUs, summing to 67 s.", "PBEsol+U DFPT permittivity and Born charges with their ground state (16 atoms, 60 k-points, further k-points of its own for the field's response, spin-polarised): 1.9 min on 16 vCPUs (Intel Xeon).", "phonopy, phonon spectrum and thermal properties from given force constants (8 atoms): 2 s on 4 vCPUs (Intel Xeon).", "phonopy, phonon spectrum and thermal properties from given force constants (8 atoms): 6 s on 1 vCPU (Intel Xeon).", "phonopy, phonon density of states from given force constants (8 atoms): 2 s on 1 vCPU (Intel Xeon).", "phonopy, phonon dispersion from given force constants (8 atoms): 1 s on 1 vCPU (Intel Xeon).", "Together these used 5.2 vCPU-hours."]}}